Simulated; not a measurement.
{"formula": "ScRh5Zn4", "space_group": "P4/mmm", "property": "Bader charges", "method": {"name": "r²SCAN, with Bader's analysis of the density", "program": "our DFT code", "known_error": "In our tests on over 100 crystals, our DFT code's and VASP's mean charges of an element differed by 0.01 e in the median, and by about 0.3 e at most, in perchlorates, where our DFT code's match a calculation with all the electrons."}, "notes": ["Sites are numbered by element in the order of the structure's list, and are given only where an element's atoms differ by 0.05 e or more.", "A Bader charge is not an oxidation state: in a salt it's usually smaller, and in an alloy it also counts how the atoms share the space.", "Our own script averages the atoms' charges, and gives any maximum of the density on a bond between two like atoms of a non-metal or metalloid to those atoms.", "Electrons between the atoms, as in an electride, count as an atom's unless the density has a maximum there."], "structure": {"cell": {"a": 3.063, "c": 14.82}, "sites": [["Sc", "1a", 0, 0, 0], ["Rh", "1d", 0.5, 0.5, 0.5], ["Rh", "2h", 0.5, 0.5, 0.1088], ["Rh", "2h", 0.5, 0.5, 0.3038], ["Zn", "2g", 0, 0, 0.2085], ["Zn", "2g", 0, 0, 0.4024]], "relaxed_in": "r²SCAN", "starting_structure": "a calculated one from the Alexandria database"}, "values": {"mean_charges_e": {"Sc": 1.54, "Rh": -0.66, "Zn": 0.44}, "charges_of_unlike_sites_e": {"Rh1": -0.47, "Rh2": -0.94, "Rh3": -0.48}, "mean_basin_volumes_Å3": {"Sc": 9.4, "Rh": 17.3, "Zn": 10.8}}, "ground_state": {"method": "r²SCAN", "program": "our DFT code", "energy_above_hull_meV_per_atom": 33, "magnetic_order": "none"}, "run_times": {"this_property": ["Our DFT code, r²SCAN single point with Bader charges (10 atoms, 676 k-points): 34 s on 4 vCPUs (AMD EPYC)."]}}